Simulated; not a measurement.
{"formula": "Rh3VS4", "space_group": "P-43m", "property": "plasma frequency and Fermi velocity", "method": {"name": "r²SCAN", "program": "The DFT code and BoltzTraP2 26.3.1", "known_error": "In our tests on 28 metals, its plasma frequencies missed the measured ones by 13% in the median and were mostly too high, most of all in the magnets Fe and FeSn, at 1.7 and 2.6 times the measured."}, "notes": ["The sums over the Fermi surface are at 300 K, without spin–orbit coupling. The plasma frequency is Drude's, unscreened. All electrons are taken to have one mean free path λ, which isn't calculated. Correlations that make electrons heavier are left out."], "caution": "Some of these results are doubtful; see the notes after them.", "values": {"plasma_frequency_eV": 1.94, "rms_fermi_velocity_1e5_m_per_s": 3.09, "resistivity_times_mean_free_path_1e-16_ohm_m2": 44.7}, "structure": {"cell": {"a": 5.461}, "sites": [["Rh", "3c", 0, 0.5, 0.5], ["V", "1b", 0.5, 0.5, 0.5], ["S", "4e", 0.2661, 0.2661, 0.2661]], "relaxed_in": "r²SCAN", "starting_structure": "a calculated one from the Alexandria database"}, "ground_state": {"method": "r²SCAN", "program": "dft", "energy_above_hull_meV_per_atom": 148, "magnetic_order": "none"}, "notes_on_the_results": {"notes": ["On their own k-mesh, these sums have 0.31 states per eV and atom at the Fermi level.", "A check of the slopes at some points suggests that the interpolation makes the plasma frequency about 3% too low."]}, "run_times": {"this_property": ["r²SCAN single point with band energies, 3 runs (8 atoms, 7×7×7 k-mesh): from 13 s (bands at 28 k-points) to 21 s (bands at 140 k-points) on 4 vCPUs (AMD EPYC), summing to 49 s.", "r²SCAN single point with band energies, 23 runs (8 atoms, 7×7×7 k-mesh): from 13 s (bands at 330 k-points) to 66 s (bands at 1,950 k-points) on 16 vCPUs (AMD EPYC), summing to 12 min.", "BoltzTraP2, band interpolation and Boltzmann transport, 6 runs (8 atoms, 4 bands): from 2 s (60 irreducible k-points) to 69 s (2,109 irreducible k-points) on 4 vCPUs, summing to 94 s.", "BoltzTraP2, band interpolation and Boltzmann transport, 2 runs (8 atoms, 4 bands): 6.4 min (5,850 irreducible k-points) and 45 min (16,206 irreducible k-points) on 32 vCPUs.", "Together these used 31 vCPU-hours."]}}